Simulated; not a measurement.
{"series": "Adatoms on W(110) with Pd in a quarter of its top layer", "what_changes": "the adatom", "about": "These values are gathered from the members' own records, and the series may have further members that aren't given here. A pair of members is compared in the methods that have both. The methods disagree on it if two put it in opposite orders, each by more than any stated margin, and it's otherwise too close to tell if one is within that margin. Signs are counted likewise. A percentage is null where the mean size is within the margin. Agreement between methods doesn't show that they're right.", "quantities": [{"quantity": "barrier for hopping, in the easiest direction, in eV", "methods_and_checks": ["Plane-wave PAW in the DFT code. Sites and paths were searched on a learned potential that was corrected to each member's first method, and were converged in every semilocal one, while any hybrid's values are single points. A barrier for hopping is the highest saddle on the lowest route that was found from the adatom's lowest site to a copy of it, less that site's energy. On flat faces, mostly of metals, r²SCAN+rVV10's barriers have a median error of 26% against 87 measurements, which misses our mark of 20%. No strained, capped, alloyed or partly covered metal was among them."], "members": [{"member": "Cu", "r²SCAN+rVV10": 0.456, "PBEsol": 0.477, "RPBE": 0.442}, {"member": "Mo", "r²SCAN+rVV10": 1.295, "PBEsol": 1.317, "RPBE": 1.344}, {"member": "Ru", "note": "Its own record lists a doubt.", "r²SCAN+rVV10": 1.488, "PBEsol": 1.464, "RPBE": 1.472}, {"member": "W", "r²SCAN+rVV10": 1.441, "PBEsol": 1.447, "RPBE": 1.501}], "agreement": {"margin": 0.02, "all methods": {"on_each_member's_sign": {"agree": 4, "disagree": 0}, "on_each_pair's_order": {"agree": 5, "disagree": 1}}, "PBEsol against r²SCAN+rVV10": {"on_each_member's_sign": {"agree": 4, "disagree": 0}, "on_each_pair's_order": {"agree": 5, "disagree": 0, "too_close_to_tell": 1}, "mean_difference": 0.00625, "mean_absolute_difference_as_percent_of_the_mean_size": 1.6, "mean_absolute_difference_in_changes_between_members_as_percent_of_their_mean_size": 4.7}, "RPBE against r²SCAN+rVV10": {"on_each_member's_sign": {"agree": 4, "disagree": 0}, "on_each_pair's_order": {"agree": 5, "disagree": 1}, "mean_difference": 0.0197, "mean_absolute_difference_as_percent_of_the_mean_size": 3.0, "mean_absolute_difference_in_changes_between_members_as_percent_of_their_mean_size": 9.0}}}, {"quantity": "barrier for exchange with a surface atom, in eV", "methods_and_checks": ["Plane-wave PAW in the DFT code. Sites and paths were searched on a learned potential that was corrected to each member's first method, and were converged in every semilocal one, while any hybrid's values are single points. In an exchange the adatom takes a surface atom's place, and that atom becomes the adatom. On flat faces, mostly of metals, r²SCAN+rVV10's barriers have a median error of 26% against 87 measurements, which misses our mark of 20%. No strained, capped, alloyed or partly covered metal was among them."], "members": [{"member": "Cu", "r²SCAN+rVV10": 0.611, "PBEsol": 0.648, "RPBE": 0.483}, {"member": "Mo", "r²SCAN+rVV10": 1.05, "PBEsol": 1.028, "RPBE": 0.891}, {"member": "Ru", "note": "Its own record lists a doubt.", "r²SCAN+rVV10": 1.525, "PBEsol": 1.646, "RPBE": 1.304}], "agreement": {"margin": 0.02, "all methods": {"on_each_member's_sign": {"agree": 3, "disagree": 0}, "on_each_pair's_order": {"agree": 3, "disagree": 0}}, "PBEsol against r²SCAN+rVV10": {"on_each_member's_sign": {"agree": 3, "disagree": 0}, "on_each_pair's_order": {"agree": 3, "disagree": 0}, "mean_difference": 0.0453, "mean_absolute_difference_as_percent_of_the_mean_size": 5.6, "mean_absolute_difference_in_changes_between_members_as_percent_of_their_mean_size": 15.6}, "RPBE against r²SCAN+rVV10": {"on_each_member's_sign": {"agree": 3, "disagree": 0}, "on_each_pair's_order": {"agree": 3, "disagree": 0}, "mean_difference": -0.169, "mean_absolute_difference_as_percent_of_the_mean_size": 15.9, "mean_absolute_difference_in_changes_between_members_as_percent_of_their_mean_size": 10.2}}}, {"quantity": "adsorption energy, in eV", "methods_and_checks": ["Plane-wave PAW in the DFT code. Sites and paths were searched on a learned potential that was corrected to each member's first method, and were converged in every semilocal one, while any hybrid's values are single points. An adsorption energy is from the clean slab and the free atom, and is negative where the atom binds. Against 26 measured adsorption energies of metal atoms, nearly all on metals, r²SCAN+rVV10's median error is 26% (0.53 eV; always guessing the measured median gives 15%), and it binds too strongly in 21. That misses our mark of 10%."], "members": [{"member": "Cu", "r²SCAN+rVV10": -3.899, "PBEsol": -3.857, "RPBE": -3.054}, {"member": "Mo", "r²SCAN+rVV10": -5.107, "PBEsol": -6.141, "RPBE": -4.926}, {"member": "Ru", "note": "Its own record lists a doubt.", "r²SCAN+rVV10": -6.558, "PBEsol": -7.487, "RPBE": -6.082}, {"member": "W", "r²SCAN+rVV10": -6.734, "PBEsol": -7.541, "RPBE": -6.302}], "agreement": {"margin": 0.02, "all methods": {"on_each_member's_sign": {"agree": 4, "disagree": 0}, "on_each_pair's_order": {"agree": 6, "disagree": 0}}, "PBEsol against r²SCAN+rVV10": {"on_each_member's_sign": {"agree": 4, "disagree": 0}, "on_each_pair's_order": {"agree": 6, "disagree": 0}, "mean_difference": -0.682, "mean_absolute_difference_as_percent_of_the_mean_size": 12.6, "mean_absolute_difference_in_changes_between_members_as_percent_of_their_mean_size": 33.6}, "RPBE against r²SCAN+rVV10": {"on_each_member's_sign": {"agree": 4, "disagree": 0}, "on_each_pair's_order": {"agree": 6, "disagree": 0}, "mean_difference": 0.484, "mean_absolute_difference_as_percent_of_the_mean_size": 8.7, "mean_absolute_difference_in_changes_between_members_as_percent_of_their_mean_size": 20.4}}}]}